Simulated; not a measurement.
{"formula": "Ti5GaSb2", "space_group": "I4/mcm", "property": "shifts of the vibrations at Γ with pressure", "method": {"name": "harmonic modes at Γ, from force constants by perturbation theory in r²SCAN, in cells with 2% less and more volume, with the shape and atoms relaxed", "program": "The DFT code, with our own scripts for the modes and their slopes", "known_error": "In our only test on a metal, Sb, the slope was nearly twice the measured one, while in 14 insulators without moments, half of 62 measured slopes, all under 10 cm⁻¹ per GPa, were met within 0.4."}, "notes": ["A Grüneisen parameter is −d ln ν/d ln V, and a slope is that times the frequency over the bulk modulus, both at zero pressure and 0 K.", "In our tests, two codes' Grüneisen parameters differed by up to 0.15 for lines above 170 cm⁻¹, and mostly by up to 0.4 for those from 90 to 150, and none under 90 was compared. For a line near 90 cm⁻¹ that pressure softens fast, they were −5.9 and −4.4.", "In our tests on 20 non-magnetic metals in r²SCAN, 1.5 times the k-points along each axis changed the highest line's Grüneisen parameter by 3% or less in 18, and by 10 and 14% in the other two.", "The k-points can move a metal's low modes far: in our tests a denser mesh raised one by half in one metal, and made a large imaginary one real in another.", "The values leave out spin–orbit coupling."], "caution": "Some of these results are doubtful; see the notes after them.", "values": {"highest_mode_slope_cm-1_per_GPa": 3.9, "highest_mode_gruneisen_parameter": 1.44, "least_gruneisen_parameter_of_modes_from_50_cm-1": 1.0, "modes": [{"frequency_cm-1": 92, "symmetry": "Eg", "allowed_in": "Raman", "gruneisen_parameter": 1.1, "slope_cm-1_per_GPa": 0.8, "kinetic_energy_and_motion": "Sb 76%, Ti 22%"}, {"frequency_cm-1": 92, "symmetry": "B1g", "allowed_in": "Raman", "gruneisen_parameter": 1.0, "slope_cm-1_per_GPa": 0.8, "kinetic_energy_and_motion": "Sb 75%, Ti 25%"}, {"frequency_cm-1": 101, "symmetry": "Eu", "allowed_in": "infrared", "gruneisen_parameter": 1.7, "slope_cm-1_per_GPa": 1.4, "kinetic_energy_and_motion": "Ti 43%, Sb 29%, Ga 27%"}, {"frequency_cm-1": 106, "symmetry": "B1u", "allowed_in": "neither Raman nor infrared", "gruneisen_parameter": 1.4, "slope_cm-1_per_GPa": 1.2, "kinetic_energy_and_motion": "Sb 90%"}, {"frequency_cm-1": 125, "symmetry": "A2u", "allowed_in": "infrared", "gruneisen_parameter": 2.1, "slope_cm-1_per_GPa": 2.1, "kinetic_energy_and_motion": "Ga 40%, Sb 40%, Ti 20%"}, {"frequency_cm-1": 145, "symmetry": "Eu", "allowed_in": "infrared", "gruneisen_parameter": 1.4, "slope_cm-1_per_GPa": 1.6, "kinetic_energy_and_motion": "Sb 68%, Ti 21%"}, {"frequency_cm-1": 149, "symmetry": "A1g", "allowed_in": "Raman", "gruneisen_parameter": 1.2, "slope_cm-1_per_GPa": 1.4, "kinetic_energy_and_motion": "Sb 75%, Ti 25%"}, {"frequency_cm-1": 154, "symmetry": "A2g", "allowed_in": "neither Raman nor infrared", "gruneisen_parameter": 1.5, "slope_cm-1_per_GPa": 1.8, "kinetic_energy_and_motion": "Sb 92%"}, {"frequency_cm-1": 157, "symmetry": "B2u", "allowed_in": "neither Raman nor infrared", "gruneisen_parameter": 2.0, "slope_cm-1_per_GPa": 2.5, "kinetic_energy_and_motion": "Ti 100%"}, {"frequency_cm-1": 158, "symmetry": "Eg", "allowed_in": "Raman", "gruneisen_parameter": 1.7, "slope_cm-1_per_GPa": 2.1, "kinetic_energy_and_motion": "Ga 63%, Ti 27%"}, {"frequency_cm-1": 167, "symmetry": "B2g", "allowed_in": "Raman", "gruneisen_parameter": 1.2, "slope_cm-1_per_GPa": 1.6, "kinetic_energy_and_motion": "Sb 87%"}, {"frequency_cm-1": 170, "symmetry": "Eg", "allowed_in": "Raman", "gruneisen_parameter": 1.72, "slope_cm-1_per_GPa": 2.3, "kinetic_energy_and_motion": "Ti 96%; stretches Ti–Sb"}, {"frequency_cm-1": 174, "symmetry": "A2g", "allowed_in": "neither Raman nor infrared", "gruneisen_parameter": 1.76, "slope_cm-1_per_GPa": 2.4, "kinetic_energy_and_motion": "Ti 67%, Ga 30%"}, {"frequency_cm-1": 188, "symmetry": "A2u", "allowed_in": "infrared", "gruneisen_parameter": 1.59, "slope_cm-1_per_GPa": 2.4, "kinetic_energy_and_motion": "Ti 47%, Ga 43%"}, {"frequency_cm-1": 198, "symmetry": "A1u", "allowed_in": "neither Raman nor infrared", "gruneisen_parameter": 2.65, "slope_cm-1_per_GPa": 4.2, "kinetic_energy_and_motion": "Ti 100%"}, {"frequency_cm-1": 200, "symmetry": "B2g", "allowed_in": "Raman", "gruneisen_parameter": 1.75, "slope_cm-1_per_GPa": 2.8, "kinetic_energy_and_motion": "Ti 100%"}, {"frequency_cm-1": 203, "symmetry": "B1u", "allowed_in": "neither Raman nor infrared", "gruneisen_parameter": 2.59, "slope_cm-1_per_GPa": 4.2, "kinetic_energy_and_motion": "Ti 90%; stretches Ti–Sb"}, {"frequency_cm-1": 205, "symmetry": "B1g", "allowed_in": "Raman", "gruneisen_parameter": 1.61, "slope_cm-1_per_GPa": 2.6, "kinetic_energy_and_motion": "Ti 97%"}, {"frequency_cm-1": 208, "symmetry": "A1g", "allowed_in": "Raman", "gruneisen_parameter": 2.05, "slope_cm-1_per_GPa": 3.4, "kinetic_energy_and_motion": "Ti 98%"}, {"frequency_cm-1": 210, "symmetry": "A2u", "allowed_in": "infrared", "gruneisen_parameter": 1.1, "slope_cm-1_per_GPa": 1.8, "kinetic_energy_and_motion": "Ti 90%"}, {"frequency_cm-1": 216, "symmetry": "Eu", "allowed_in": "infrared", "gruneisen_parameter": 1.71, "slope_cm-1_per_GPa": 2.9, "kinetic_energy_and_motion": "Ti 99%"}, {"frequency_cm-1": 232, "symmetry": "Eg", "allowed_in": "Raman", "gruneisen_parameter": 2.04, "slope_cm-1_per_GPa": 3.8, "kinetic_energy_and_motion": "Ti 62%, Ga 34%"}, {"frequency_cm-1": 237, "symmetry": "Eu", "allowed_in": "infrared", "gruneisen_parameter": 1.78, "slope_cm-1_per_GPa": 3.3, "kinetic_energy_and_motion": "Ti 72%, Ga 27%"}, {"frequency_cm-1": 253, "symmetry": "A2g", "allowed_in": "neither Raman nor infrared", "gruneisen_parameter": 1.45, "slope_cm-1_per_GPa": 2.9, "kinetic_energy_and_motion": "Ti 92%; stretches Ti–Sb"}, {"frequency_cm-1": 255, "symmetry": "Eu", "allowed_in": "infrared", "gruneisen_parameter": 1.71, "slope_cm-1_per_GPa": 3.4, "kinetic_energy_and_motion": "Ti 76%, Ga 17%; stretches Ti–Sb"}, {"frequency_cm-1": 259, "symmetry": "Eu", "allowed_in": "infrared", "gruneisen_parameter": 1.56, "slope_cm-1_per_GPa": 3.2, "kinetic_energy_and_motion": "Ti 75%, Sb 24%; stretches Ti–Sb"}, {"frequency_cm-1": 261, "symmetry": "Eg", "allowed_in": "Raman", "gruneisen_parameter": 1.6, "slope_cm-1_per_GPa": 3.3, "kinetic_energy_and_motion": "Ti 94%; stretches Ti–Sb"}, {"frequency_cm-1": 267, "symmetry": "B2g", "allowed_in": "Raman", "gruneisen_parameter": 1.69, "slope_cm-1_per_GPa": 3.5, "kinetic_energy_and_motion": "Ti 93%; stretches Ti–Sb"}, {"frequency_cm-1": 277, "symmetry": "A2g", "allowed_in": "neither Raman nor infrared", "gruneisen_parameter": 1.75, "slope_cm-1_per_GPa": 3.8, "kinetic_energy_and_motion": "Ga 66%, Ti 34%"}, {"frequency_cm-1": 280, "symmetry": "Eu", "allowed_in": "infrared", "gruneisen_parameter": 1.67, "slope_cm-1_per_GPa": 3.7, "kinetic_energy_and_motion": "Ti 71%, Sb 27%; stretches Ti–Sb"}, {"frequency_cm-1": 282, "symmetry": "A1g", "allowed_in": "Raman", "gruneisen_parameter": 1.76, "slope_cm-1_per_GPa": 3.9, "kinetic_energy_and_motion": "Ti 77%, Sb 23%; stretches Ti–Sb"}, {"frequency_cm-1": 293, "symmetry": "B1g", "allowed_in": "Raman", "gruneisen_parameter": 1.58, "slope_cm-1_per_GPa": 3.7, "kinetic_energy_and_motion": "Ti 77%, Sb 23%; stretches Ti–Sb"}, {"frequency_cm-1": 339, "symmetry": "B2g", "allowed_in": "Raman", "gruneisen_parameter": 1.44, "slope_cm-1_per_GPa": 3.9, "kinetic_energy_and_motion": "Ti 95%"}], "bulk_modulus_GPa": 126, "percent_change_of_axes_for_1_percent_of_volume": {"a": 0.29, "c": 0.42}}, "structure": {"cell": {"a": 10.426, "c": 5.185}, "sites": [["Ti", "4b", 0, 0.5, 0.25], ["Ti", "16k", 0.0746, 0.2165, 0], ["Ga", "4a", 0, 0, 0.25], ["Sb", "8h", 0.1638, 0.6638, 0]], "relaxed_in": "r²SCAN", "starting_structure": "a calculated one from the Materials Cloud three-dimensional crystals database, as copied in the data set Massive Atomic Diversity"}, "ground_state": {"method": "r²SCAN", "program": "dft", "energy_above_hull_meV_per_atom": 0, "magnetic_order": "none"}, "notes_on_the_results": {"notes": ["If it's really a metal, free electrons largely hide the infrared lines.", "A separate calculation of its harmonic spectrum, by frozen waves, found no imaginary mode at its own wavevectors."]}, "run_times": {"this_property": ["r²SCAN relaxation in a fixed cell, 5 runs (16 atoms, 320 k-points): from 16 s (2 steps) to 23 s (3 steps) on 16 vCPUs (AMD EPYC), summing to 93 s.", "r²SCAN DFPT Γ-point phonons with their ground state, 3 runs (16 atoms, 320 k-points): 38 to 46 min each on 16 vCPUs (AMD EPYC), summing to 2.0 h.", "Together these used 33 vCPU-hours."]}}